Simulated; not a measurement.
{"subject": "Segregation of Al in place of Co to the Σ3 (112)[1-10] symmetric tilt boundary of CoSi2 (fluorite)", "series": ["Guests in place of Co at the Σ3 (112)[1-10] symmetric tilt boundary of CoSi2 (fluorite), in which the guest changes", "Al in place of Co at the grain boundaries of CoSi2 (fluorite), in which the boundary changes"], "method": "Plane-wave PAW r²SCAN, at a cutoff of 510 eV, with no spin–orbit coupling, zero-point energy or entropy. The periodic cell has 198 sites and one guest for every 1.04 nm² of the boundary, 9.2 Å from its images. Its size is fixed, and its second boundary, whose atoms are held, is 12.1 Å away. The learned potential PET-MAD proposed forms at the boundary from 53 starts. r²SCAN relaxed 6 of those forms, mostly the likeliest to be lowest. The perfect crystal, in a cell of 96 sites, was searched likewise. Throughout, the perfect crystal included, the guest replaces one Co atom. It may prefer another sort of site, which isn't compared here. A guest beside a vacancy wasn't tried, and a large one may lie lower there. Relaxations ran to 0.015 eV/Å, looser than the program's default, on 4 k-points with a Gaussian smearing of 0.25 eV. Each energy is a single point on 24 k-points, at a smearing of 0.15 eV, with a search for lower electronic states, extrapolated to no smearing. In those the program solves a few k-points and interpolates to the rest, which isn't its default, and the search's trials take a coarser mesh. The other cells' meshes are about as dense. The other methods are such single points on r²SCAN's lowest structures, scaled to their own volume of CoSi2: PBEsol (390 eV, lengths × 0.9993) and RPBE (390 eV, lengths × 1.0144). Neighbours are an element's atoms up to 1.25 times as far as its nearest. A segregation energy is a form's energy less that of the guest's lowest form in the perfect crystal, so a negative one means that the boundary binds it. Whether the guest would dissolve or precipitate isn't tested.", "known_errors": "In our tests on 6 cases in conducting compounds, twice the area moved the lowest segregation energy by 0.03 eV on average (3% of the mean size, and at most 0.05 eV), and the change in the work of separation by 0.02 eV on average (2% of the mean size, and at most 0.03 eV). Harder searches on other potentials found a form over 0.05 eV lower, in the bulk or at the boundary, in 1 of 20 random cases, and on the faces in 1 of 20. The wider cells were of NiAl, RuAl and TiN, the searches were in those, ZrN and TaN, and neither had a silicide or an antisite. ", "lab_check": "Too few measurements could be compared to pass or fail our segregation energies in conducting compounds. Against the only one, a loosely measured free energy in NiAl, r²SCAN bound the guest too strongly, by 438% of the measured size.", "clean_boundary": {"method": "r²SCAN", "crystal": "fluorite", "sigma": 3, "disorientation_deg": 60.0, "energy_J_m2": 0.712, "excess_volume_A": 0.14, "work_of_separation_J_m2": 3.52, "roomiest_hole_radius_A": 2.33, "roomiest_hole_radius_in_the_bulk_A": 2.3, "repeat_in_coincidence_cells": 1, "found_by": "A search of 869 trials on interatomic potentials, ranked by the learned PET-MAD, varied the grains' slide, the boundary's number of atoms and its repeat, at the crystal's composition. r²SCAN relaxed the lowest candidates, and this is the lowest of those that ended soundly, or the simplest that ties with it."}, "in_the_perfect_crystal": [{"form": "in place of Co", "r²SCAN": {"site_without_the_guest": {"neighbours": "8 Si at a mean 2.30 Å", "Voronoi_volume_A3": 10.6}, "guest_to_neighbours_A": {"Si": [2.48, 2.48, 2.48, 2.48, 2.48, 2.48, 2.48, 2.48]}, "guest_Voronoi_volume_A3": 13.2, "largest_move_of_the_host_A": 0.18, "guest_Bader_charge_e": 1.88, "guest_Hirshfeld_moment_muB": 0.0}, "PBEsol": {"guest_Hirshfeld_moment_muB": 0.0}, "RPBE": {"guest_Hirshfeld_moment_muB": 0.0}}], "at_the_boundary": [{"form": "in place of Co, 1.1 Å from the plane", "such_places_per_nm2": 2.89, "r²SCAN": {"site_without_the_guest": {"neighbours": "7 Si at a mean 2.29 Å and 1 Co at a mean 2.41 Å", "Voronoi_volume_A3": 10.6}, "guest_to_neighbours_A": {"Co": [2.31], "Si": [2.46, 2.46, 2.47, 2.48, 2.48, 2.51, 2.51, 3.01]}, "guest_Voronoi_volume_A3": 12.9, "largest_move_of_the_host_A": 0.3, "guest_Bader_charge_e": 1.95, "guest_Hirshfeld_moment_muB": 0.0, "segregation_energy_eV": -0.59}, "PBEsol": {"guest_Hirshfeld_moment_muB": 0.0}, "RPBE": {"guest_Hirshfeld_moment_muB": 0.0}}, {"form": "in place of Co, 1.2 Å from the plane", "such_places_per_nm2": 2.89, "r²SCAN": {"site_without_the_guest": {"neighbours": "8 Si at a mean 2.38 Å and 1 Co at a mean 2.41 Å", "Voronoi_volume_A3": 11.1}, "guest_to_neighbours_A": {"Co": [2.27], "Si": [2.45, 2.51, 2.51, 2.56, 2.56, 2.56, 2.69, 2.79]}, "guest_Voronoi_volume_A3": 13.7, "largest_move_of_the_host_A": 0.34, "guest_Bader_charge_e": 1.95, "guest_Hirshfeld_moment_muB": 0.0, "segregation_energy_eV": -0.46}}, {"form": "in place of Co, on the plane (the roomiest site)", "such_places_per_nm2": 2.89, "r²SCAN": {"site_without_the_guest": {"neighbours": "8 Si at a mean 2.38 Å", "Voronoi_volume_A3": 12.4}, "guest_to_neighbours_A": {"Si": [2.46, 2.52, 2.56, 2.56, 2.58, 2.6, 2.6, 2.79], "Co": [3.12, 3.74, 3.74, 3.78, 3.78, 3.86, 3.86, 3.9, 3.9]}, "guest_Voronoi_volume_A3": 15.9, "largest_move_of_the_host_A": 0.33, "guest_Bader_charge_e": 1.78, "guest_Hirshfeld_moment_muB": 0.0, "segregation_energy_eV": -0.31}}, {"form": "in place of Co, 2.0 Å from the plane", "such_places_per_nm2": 2.89, "r²SCAN": {"site_without_the_guest": {"neighbours": "8 Si at a mean 2.32 Å", "Voronoi_volume_A3": 10.8}, "guest_to_neighbours_A": {"Si": [2.47, 2.47, 2.52, 2.55, 2.57, 2.58, 2.6, 2.67]}, "guest_Voronoi_volume_A3": 14.7, "largest_move_of_the_host_A": 0.63, "guest_Bader_charge_e": 1.82, "guest_Hirshfeld_moment_muB": 0.0, "segregation_energy_eV": 0.08}}, {"form": "in place of Co, 3.5 Å from the plane (the tightest site)", "such_places_per_nm2": 2.89, "r²SCAN": {"site_without_the_guest": {"neighbours": "8 Si at a mean 2.29 Å", "Voronoi_volume_A3": 10.4}, "guest_to_neighbours_A": {"Si": [2.47, 2.48, 2.48, 2.48, 2.48, 2.48, 2.49, 2.49]}, "guest_Voronoi_volume_A3": 13.3, "largest_move_of_the_host_A": 0.27, "guest_Bader_charge_e": 1.88, "guest_Hirshfeld_moment_muB": 0.0, "segregation_energy_eV": 0.43}}, {"form": "off its site, 1.0 Å from the plane, with one Co site left empty 2.7 Å away", "such_places_per_nm2": 2.89, "r²SCAN": {"site_without_the_guest": {"neighbours": "8 Si at a mean 2.31 Å", "Voronoi_volume_A3": 10.7}, "guest_off_that_site_A": 2.72, "guest_to_neighbours_A": {"Co": [2.36, 2.38, 2.51, 2.83], "Si": [2.42, 2.45, 2.55, 2.56, 2.58, 2.6, 2.61, 2.8]}, "guest_Voronoi_volume_A3": 12.4, "largest_move_of_the_host_A": 0.29, "guest_Bader_charge_e": 2.24, "guest_Hirshfeld_moment_muB": 0.0, "segregation_energy_eV": 0.49}}], "lowest_form": {"segregation_energy_eV": {"r²SCAN": -0.59, "PBEsol": -0.63, "RPBE": -0.56}, "agreement": "The methods agree on the sign. In r²SCAN, PBEsol and RPBE the boundary binds the guest. They span 0.07 eV, or 11% of the largest."}, "cohesion": {"method": "The cell is parted at the weakest cut that was found for the clean boundary (others may be as weak) by 13 Å of vacuum, with a dipole correction, and relaxed. The change in the work of separation is the guest's energy on the faces less that in its lowest form at the boundary (Rice and Wang's measure), so a positive one strengthens it and a negative one embrittles it. This is ideal brittle parting, with no plasticity, and it matters only as far as the guest gathers there. r²SCAN relaxed 3 of the potential's forms on the faces.", "lab_check": "Too few measurements could be compared to pass or fail our changes to cohesion in conducting compounds. r²SCAN had the right sign for 0 of 2 guests that mechanical tests find to strengthen NiAl's boundaries, or for 2 of 2 with the guest left where the cut finds it. No other compound was checked.", "doubts": ["Some of these results are doubtful; see the notes after them."], "with_the_guest_in_its_lowest_form_on_or_just_under_either_face": {"form": "in place of Co, 0.5 Å beneath the outermost plane of a face, though open to the vacuum", "r²SCAN": {"site_without_the_guest": {"neighbours": "5 Si at a mean 2.30 Å and 4 Co at a mean 2.55 Å"}, "guest_off_that_site_A": 0.61, "guest_to_neighbours_A": {"Si": [2.41, 2.51, 2.63, 2.74, 2.77], "Co": [2.44, 2.57, 2.63]}, "largest_move_of_the_host_A": 0.22, "guest_Bader_charge_e": 1.73, "guest_Hirshfeld_moment_muB": 0.0, "change_in_work_function_eV": -0.09, "segregation_energy_eV": -2.72}, "PBEsol": {"guest_Hirshfeld_moment_muB": 0.0}, "RPBE": {"guest_Hirshfeld_moment_muB": 0.0}, "change_in_work_of_separation_eV_per_guest": {"r²SCAN": -2.13, "PBEsol": -2.15, "RPBE": -1.87}, "at_this_coverage": {"r²SCAN": {"J_m2": -0.33, "percent_of_the_clean_work": -9.3}}, "agreement": "The methods agree on the sign. In r²SCAN, PBEsol and RPBE it lowers the work of separation of the boundary. They span 0.28 eV, or 13% of the largest."}, "with_the_guest_left_where_that_cut_finds_it": {"form": "0.3 Å beyond the outermost plane of a face that ends in Si, with one Co site left empty on the other face", "r²SCAN": {"site_without_the_guest": {"neighbours": "4 Si at a mean 2.24 Å"}, "guest_to_neighbours_A": {"Si": [2.49, 2.5, 2.5, 2.55], "Co": [2.54, 2.54, 2.68]}, "largest_move_of_the_host_A": 0.32, "guest_Bader_charge_e": 1.63, "guest_Hirshfeld_moment_muB": 0.13, "change_in_work_function_eV": -0.32, "segregation_energy_eV": -2.65}, "PBEsol": {"guest_Hirshfeld_moment_muB": 0.0}, "RPBE": {"guest_Hirshfeld_moment_muB": 0.0}, "change_in_work_of_separation_eV_per_guest": {"r²SCAN": -2.06, "PBEsol": -2.05, "RPBE": -1.63}, "at_this_coverage": {"r²SCAN": {"J_m2": -0.32, "percent_of_the_clean_work": -9.0}}, "agreement": "The methods agree on the sign. In r²SCAN, PBEsol and RPBE it lowers the work of this parting, which isn't the easiest. They span 0.43 eV, or 21% of the largest."}, "notes_on_the_results": {"doubts": ["Relaxed again without the guest, the host of the lowest form on the faces ends in another form, 0.84 eV below the clean parted cell in r²SCAN. The guest's energies there count from that host, whose final single point has forces of up to 0.46 eV/Å. If it takes that form only once the guest has gone, they're too high by as much.", "In r²SCAN, on the faces, the cell without the guest is magnetic, which may be an artefact.", "So its faces are metastable, and the value of a guest that disturbs them is unsure by up to about 0.9 eV."]}}, "structure": {"about": "The lowest form at the boundary, relaxed in r²SCAN, in Å, from the guest outwards. The boundary is normal to z.", "cell": [[11.276, 0.0, 0.0], [0.0, 9.207, 0.0], [0.0, 0.0, 24.144]], "atoms": "Al 0.00 0.00 0.00; Co 0.00 0.53 -2.25; Si 1.98 -0.40 -1.40; Si -1.99 -0.40 -1.40; Si 0.00 -0.89 2.31; Si 2.02 0.81 1.18; Si -2.02 0.81 1.18; Si 0.00 -2.51 0.06; Si 0.00 2.51 -0.16; Si 0.00 -1.85 -2.37; Co 1.91 -2.74 -1.20; Co -1.91 -2.74 -1.20; Co 1.89 3.09 0.89; Co -1.89 3.09 0.89; Co 1.87 -0.04 3.25; Co -1.87 -0.04 3.25; Co -3.75 -0.02 0.06; Co 3.75 -0.02 0.06; Si 0.00 2.83 -2.50; Co 0.00 -3.16 2.18; Si -1.90 1.29 -3.41; Si 1.90 1.29 -3.41; Si 0.00 3.78 2.13; Si 1.88 2.30 3.18; Si -1.88 2.30 3.18; Si -1.91 -3.81 1.02; Si 1.91 -3.81 1.02; Si 3.78 2.26 -0.13; Si -3.78 2.26 -0.13; Si 0.00 0.72 4.36; Si 3.78 -0.81 2.19; Si -3.78 -0.81 2.19; Si -3.80 -2.33 0.09; Si 3.80 -2.33 0.08; Si -1.90 -2.37 3.28; Si 1.90 -2.37 3.28; Si 0.00 -0.19 -4.50; Co 3.82 0.52 -2.33; Co -3.82 0.52 -2.33; Si -1.90 4.09 -1.16; Si 1.90 4.09 -1.16; Si -3.79 -1.86 -2.41; Si 3.79 -1.86 -2.41; Si -1.89 -3.27 -3.48; Si 1.89 -3.27 -3.48; Co 0.00 -2.49 -4.52; Co 0.00 3.01 4.27; Co 1.89 3.64 -3.38; Co -1.89 3.64 -3.38; Si 3.77 2.81 -2.48; Si -3.77 2.81 -2.48; Co 3.77 -3.14 2.16; Co -3.77 -3.14 2.16; Si 3.77 3.78 2.11; Si -3.77 3.78 2.11; Si -5.64 -0.47 -1.21; Si -3.76 0.71 4.34; Si 3.76 0.71 4.34; Si -1.88 -0.82 5.42; Si 1.88 -0.82 5.42; Si 5.64 0.73 1.12; Si 0.00 -3.89 4.34; Si -3.77 -0.19 -4.53; Si 3.77 -0.19 -4.53; Co -1.87 0.59 -5.57; Co 1.87 0.59 -5.57; Si -1.87 -1.71 -5.63; Si 1.87 -1.71 -5.63; Si 0.00 4.42 -4.52; Co -3.75 -2.48 -4.57; Co 3.76 -2.48 -4.57; Co -5.64 -2.85 -1.25; Co -3.76 3.02 4.27; Co 3.76 3.02 4.27; Co 5.64 3.06 0.92; Co -5.64 -0.03 3.26; Co 0.00 -0.08 6.52; Co -1.88 -3.13 5.44; Co 1.89 -3.13 5.44; Si -1.88 2.89 -5.59; Si 1.88 2.89 -5.59; Si 5.64 1.32 -3.46; Si 0.00 1.36 -6.66; Si 0.00 2.23 6.45; Si -1.88 3.78 5.37; Si 1.88 3.78 5.37; Si -5.64 2.28 3.17; Si -5.64 -3.82 0.99; Si 5.64 -2.35 3.27; Si -3.76 -3.89 4.33; Si 3.77 -3.89 4.33; Si 0.00 -2.37 6.53; Si -5.64 4.00 -1.11; Si 3.75 4.42 -4.53; Si -3.75 4.42 -4.53; Si -5.64 -3.24 -3.55; Si 0.00 -3.23 -6.72; Co -3.75 -0.08 6.51; Co 3.76 -0.08 6.51; Co 5.64 3.70 -3.35; Co 0.00 3.67 -6.66; Si -3.75 1.36 -6.67; Si 3.75 1.36 -6.67; Si -3.76 2.23 6.44; Si 3.76 2.23 6.44; Si -1.88 0.71 7.58; Si 1.88 0.71 7.58; Si -5.64 -0.82 5.42; Si -3.76 -2.37 6.53; Si 3.76 -2.37 6.53; Co -5.64 0.61 -5.60; Si -1.87 -0.17 -7.75; Si 1.88 -0.17 -7.75; Si -5.64 -1.70 -5.65; Co -1.88 3.00 7.53; Co 1.89 3.00 7.53; Si -3.75 -3.24 -6.74; Si 3.76 -3.24 -6.74; Co -1.87 -2.46 -7.82; Co 1.88 -2.46 -7.82; Co -5.64 -3.12 5.44; Si -5.64 2.91 -5.58; Co -3.76 3.66 -6.67; Co 3.76 3.66 -6.67; Si -5.64 3.78 5.36; Si 0.01 -0.76 8.67; Si -1.88 -3.90 7.57; Si 1.89 -3.90 7.57; Co 0.00 0.60 -8.82; Si 0.00 -1.72 -8.92; Si -1.88 4.44 -7.75; Si 1.88 4.44 -7.75; Si 0.00 2.91 -8.83; Co 0.01 -3.16 8.75; Si 0.01 3.77 8.56; Si -5.64 0.71 7.58; Si -3.75 -0.76 8.67; Si 3.76 -0.76 8.67; Si -5.63 -0.17 -7.77; Co -3.75 0.59 -8.83; Co 3.76 0.59 -8.83; Si -3.75 -1.72 -8.92; Si 3.76 -1.72 -8.92; Co -5.63 3.00 7.53; Co -5.63 -2.47 -7.83; Co -1.87 0.00 9.79; Co 1.88 0.00 9.79; Si -3.76 2.90 -8.83; Si 3.76 2.90 -8.83; Co -3.75 -3.16 8.75; Co 3.76 -3.16 8.75; Si -1.87 -2.29 9.60; Si 1.88 -2.29 9.60; Si -3.75 3.77 8.56; Si 3.76 3.77 8.56; Si -1.87 2.37 9.70; Si 1.88 2.37 9.70; Si -1.87 1.38 -9.90; Si 1.88 1.38 -9.90; Si -5.63 -3.90 7.57; Si -5.63 4.43 -7.76; Si -1.87 -3.21 -9.98; Si 1.88 -3.21 -9.98; Co -1.88 3.71 -9.92; Co 1.88 3.71 -9.92; Si 0.01 0.98 10.83; Si 0.00 -0.16 -10.96; Co -5.63 0.00 9.79; Co 0.01 3.36 10.84; Si -5.63 -2.29 9.60; Co 0.00 -2.49 -11.17; Si -5.63 2.37 9.70; Si -5.63 1.38 -9.90; Si -3.75 0.98 10.83; Si 3.76 0.98 10.83; Si 0.01 -3.45 10.98; Si -3.75 -0.17 -10.96; Si 3.76 -0.17 -10.96; Si -5.63 -3.21 -9.99; Si 0.00 4.39 -11.07; Co -3.75 3.36 10.84; Co 3.76 3.36 10.84; Co -5.63 3.71 -9.92; Co -3.75 -2.49 -11.17; Co 3.76 -2.49 -11.17; Si -3.75 -3.45 10.98; Si 3.76 -3.45 10.98; Co -1.87 0.61 -12.02; Co 1.88 0.61 -12.02; Si -1.87 -1.67 11.95; Si 1.88 -1.67 11.95; Si -1.87 2.92 -11.99; Si 1.88 2.92 -11.99; Si -3.75 4.38 -11.07; Si 3.76 4.38 -11.07; Co -5.63 0.61 -12.02; Si -5.63 -1.67 11.95; Si -5.63 2.92 -11.99"}, "run_times": ["relaxations with the learned potential PET-MAD, which propose the guest's sites, 3 runs (96 to 198 atoms): 104 to 362 s each on 16 vCPUs (AMD EPYC).", "r²SCAN relaxation, 12 runs (96 to 198 atoms): 70 to 1,558 s each on 8 vCPUs (AMD EPYC, Intel Xeon).", "r²SCAN single point, with a search for lower electronic states, in the DFT code, 2 runs (96 atoms): 477 to 515 s each on 8 vCPUs (AMD EPYC).", "PBEsol stresses of the perfect crystal, for its lattice, in the DFT code (3 atoms): 6 s on 16 vCPUs (AMD EPYC).", "PBEsol single point, with a search for lower electronic states, in the DFT code, 2 runs (96 atoms): 176 to 235 s each on 8 vCPUs (AMD EPYC).", "RPBE stresses of the perfect crystal, for its lattice, in the DFT code (3 atoms): 6 s on 16 vCPUs (AMD EPYC).", "RPBE single point, with a search for lower electronic states, in the DFT code, 2 runs (96 atoms): 163 to 281 s each on 8 vCPUs (AMD EPYC).", "r²SCAN single point, with a search for lower electronic states, in the DFT code (198 atoms): 947 s on 16 vCPUs (AMD EPYC).", "r²SCAN single point, with a search for lower electronic states, in the DFT code, 9 runs (198 atoms): 43 to 253 s each on one H100.", "PBEsol single point, with a search for lower electronic states, in the DFT code, 4 runs (198 atoms): 24 to 40 s each on one H100.", "PBEsol single point, with a search for lower electronic states, in the DFT code, 2 runs (198 atoms): 26 to 36 s each on one H200.", "RPBE single point, with a search for lower electronic states, in the DFT code, 4 runs (198 atoms): 31 to 62 s each on one H100.", "RPBE single point, with a search for lower electronic states, in the DFT code, 2 runs (198 atoms): 25 to 41 s each on one H200.", "r²SCAN relaxation (198 atoms): 17 s on one H200.", "r²SCAN relaxation, 4 runs (198 atoms): 15 to 23 s each on one H100.", "r²SCAN single point, with a search for lower electronic states, in the DFT code (198 atoms): 78 s on one H200."]}